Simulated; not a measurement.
{"formula": "MnP3O9", "space_group": "Cc", "property": "band gap", "method": {"name": "HSE06, without phonons or spin–orbit coupling", "program": "dft", "known_error": "In our tests on 44 magnetic insulators of 3d metals, HSE06 missed the measured gap, mostly an edge of absorption, by 0.7 eV on average, and was usually too wide."}, "notes": ["The least direct gap is taken within one spin.", "HSE06's band edges were sought on its k-mesh, at points where the ground state's bands lie at or near their edges, and where its own levels pointed to a narrower gap. So a place that symmetry doesn't fix is usually taken from those bands, and is only rough.", "Excitations within a partly filled d shell can absorb light far below this gap.", "Coordinates of k are in the reciprocal axes of the conventional cell.", "The remaining notes are on the crystal's structure and ground state.", "r²SCAN+U can choose the wrong magnetic order, or give one to a crystal that really has none."], "caution": "The crystal's structure or ground state is in some doubt; see the notes after the results.", "structure": {"cell": {"a": 13.021, "b": 6.525, "c": 9.362, "beta": 125.07}, "sites": [["Mn", "4a", 0, 0.2377, 0], ["P", "4a", 0.1402, 0.4028, 0.8252], ["P", "4a", 0.2551, 0.0463, 0.7606], ["P", "4a", 0.3551, 0.3926, 0.6656], ["O", "4a", 0.0373, 0.3386, 0.8432], ["O", "4a", 0.099, 0.498, 0.1584], ["O", "4a", 0.139, 0.0408, 0.1029], ["O", "4a", 0.2259, 0.2084, 0.8601], ["O", "4a", 0.2331, 0.4493, 0.481], ["O", "4a", 0.3221, 0.1676, 0.6895], ["O", "4a", 0.347, 0.096, 0.3997], ["O", "4a", 0.3733, 0.4734, 0.3051], ["O", "4a", 0.4662, 0.3747, 0.6558]], "relaxed_in": "r²SCAN+U (U = 1.7 eV on Mn)", "starting_structure": "a calculated one from the Alexandria database"}, "values": {"band_gap_eV": 3.23, "gap_type": "indirect", "valence_top_at": "near k = (0, 0.4, 0)", "conduction_bottom_at": "zone-boundary point k = (1, 0, 0)", "least_direct_gap_eV": 3.3, "least_direct_gap_at": "near k = (0.1, 0.46, −0.04)", "sizes_of_the_largest_moments_within_atomic_spheres_μB": {"Mn": 3.34}}, "ground_state": {"method": "r²SCAN+U", "program": "dft", "energy_above_hull_meV_per_atom": 14, "band_gap_eV": 1.59, "magnetic_order": "ferromagnetic", "kind_of_order_is_decided_in_this_method": false}, "notes_on_the_results": {"notes": ["Both edges belong to the majority spin.", "The remaining notes are on the crystal's structure and ground state.", "The crystal lies 14 meV per atom above another structure of this formula, one from the Materials Project in space group Pccn.", "The magnetic order is undecided, since the lowest states are too close to rank with confidence.", "The gap depends on the order: in r²SCAN+U and on the same k-points, another state, with opposed spins and no net moment, has a gap that is 0.11 eV wider."]}, "run_times": {"this_property": ["HSE06 single point with band energies (26 atoms, 30 k-points, bands at 6 k-points, spin-polarised): 3.4 min on 16 vCPUs (Intel Xeon)."]}}